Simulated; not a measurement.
{"formula": "Rb6Au3IBr2", "space_group": "C2/m", "property": "electric field gradients and quadrupole couplings", "method": {"name": "r²SCAN+rVV10", "program": "dft", "known_error": "These runs use's own PAW data, which differ from the ground state's."}, "notes": ["The gradients are for atoms at rest. Vzz is the tensor's principal value of largest size. A coupling is the size of eQVzz/h, for the isotope's tabulated quadrupole moment Q (Stone, IAEA, INDC(NDS)-0833, 2021). A site's number counts its element's sites in the structure's order.", "Spin–orbit coupling is left out, which can move the gradients at and beside Au and I. In our tests it moved some heavy elements' by next to nothing, and Bi's in Bi₂Se₃ by over half.", "The remaining notes are on the crystal's structure and ground state.", "In our tests on compounds of Rh, Ir, Pd, Pt or Au with oxygen or a halogen, the gap in r²SCAN+rVV10 was typically 30 to 50% narrower than HSE06's, which may itself be too wide."], "caution": "Some of these results are doubtful; see the notes after them.", "structure": {"cell": {"a": 21.398, "b": 4.886, "c": 9.842, "beta": 103.72}, "sites": [["Rb", "4i", 0.1673, 0, 0.0817], ["Rb", "4i", 0.1719, 0, 0.5893], ["Rb", "4i", 0.4972, 0, 0.2367], ["Au", "2a", 0, 0, 0], ["Au", "4i", 0.3364, 0, 0.6687], ["I", "2c", 0, 0, 0.5], ["Br", "4i", 0.3319, 0, 0.1644]], "relaxed_in": "r²SCAN+rVV10", "starting_structure": "a calculated one from the Alexandria database"}, "values": {"sites": {"Rb1": {"Vzz_1e21_V_per_m2": -0.36, "asymmetry": 0.64, "isotope": "87Rb", "quadrupole_coupling_size_MHz": 1.16, "highest_NQR_line_MHz": 0.616}, "Rb2": {"Vzz_1e21_V_per_m2": -0.52, "asymmetry": 0.37, "isotope": "87Rb", "quadrupole_coupling_size_MHz": 1.69, "highest_NQR_line_MHz": 0.863}, "Rb3": {"Vzz_1e21_V_per_m2": 0.38, "asymmetry": 0.31, "isotope": "87Rb", "quadrupole_coupling_size_MHz": 1.24, "highest_NQR_line_MHz": 0.629}, "Au1": {"Vzz_1e21_V_per_m2": -1.15, "asymmetry": 0.25, "Vzz_axis": "at 58° to its shortest bond (to Rb)", "isotope": "197Au", "quadrupole_coupling_size_MHz": 15.2, "highest_NQR_line_MHz": 7.67}, "Au2": {"Vzz_1e21_V_per_m2": 0.6, "asymmetry": 0.46, "Vzz_axis": "at 51° to its shortest bond (to Rb)", "isotope": "197Au", "quadrupole_coupling_size_MHz": 7.97, "highest_NQR_line_MHz": 4.12}, "I": {"Vzz_1e21_V_per_m2": -1.83, "asymmetry": 0.23, "isotope": "127I", "quadrupole_coupling_size_MHz": 30.4, "highest_NQR_line_MHz": 9.02}, "Br": {"Vzz_1e21_V_per_m2": -0.72, "asymmetry": 0.85, "isotope": "79Br", "quadrupole_coupling_size_MHz": 5.34, "highest_NQR_line_MHz": 2.98}}}, "ground_state": {"method": "r²SCAN+rVV10", "program": "dft", "energy_above_hull_meV_per_atom": 65, "magnetic_order": "none"}, "notes_on_the_results": {"notes": ["By Löwdin's projections in the DFT code, Au1's d orbitals hold 9.96 electrons, and dxy + dx²−y² − (dxz + dyz)/2 − dz² is 0.00, with z along the axis of Vzz; Au2's d orbitals hold 9.96 electrons, and dxy + dx²−y² − (dxz + dyz)/2 − dz² is 0.00, with z along the axis of Vzz. These counts move charge from anions to cations, so they compare only between sites with like neighbours, and to about 0.03 electron. A positive imbalance makes Vzz more positive, but uneven p orbitals, which aren't counted, often outweigh it.", "The gradient at Au1 and Au2 is less sure than the known error says. Those of linear gold(I) were 11 to 38% too small, and those of square-planar gold(III) up to 1.9 mm/s off, most of all where the measured one is near zero.", "Where the asymmetry is near 1, Vzz's sign and axis say little."]}, "run_times": {"this_property": ["r²SCAN+rVV10 single point with electric field gradients (12 atoms, 96 k-points): 35 s on 4 vCPUs (Intel Xeon).", "r²SCAN+rVV10 single point (12 atoms, 96 k-points): 23 s on 16 vCPUs (Intel Xeon).", "Together these used 8.5 vCPU-minutes."]}}